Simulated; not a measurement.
{"material": "amorphous In₈₁Ga₁₉ oxide", "nominal_atomic_percent": {"Ga": 7.6, "In": 32.4, "O": 60.0}, "how_its_cells_were_made": "The learned potential PET-MAD-S 1.6 cooled 6 melts of about 100 atoms (starting temperature 3300 to 4000 K) at 73 to 220 K/ps, with its pressure corrected to DFT's, to 45% of their starting temperature, and then to 300 K in a few ps. VASP, in r²SCAN+rVV10 without spin, then relaxed each glass's atoms and volume at 0 K. Springs kept the hot anions from pairing. So fast a quench leaves more disorder than a real glass has, and the composition may really crystallise or unmix.", "cell": "Number 2 of 6. One cell's values scatter about the glass's.", "atoms_in_the_cell": {"Ga": 7, "In": 33, "O": 60}, "structure": {"method": "A learned potential's quench, last relaxed in r²SCAN+rVV10 by our DFT code.", "cubic_cell_side_angstrom": 10.996, "positions_angstrom": {"Ga": [[0.11, 1.28, 0.97], [3.08, 2.08, 9.62], [5.46, 7.88, 8.15], [0.15, 9.68, 5.75], [8.03, 9.87, 7.09], [4.73, 10.63, 9.53], [3.81, 5.06, 9.73]], "In": [[1.25, 3.78, 7.24], [10.04, 6.99, 1.47], [3.14, 8.98, 3.92], [1.05, 6.78, 4.43], [6.69, 5.59, 6.08], [10.18, 6.95, 7.0], [1.52, 4.72, 1.12], [6.24, 10.85, 4.64], [5.52, 2.09, 7.58], [8.04, 1.13, 9.6], [1.78, 9.88, 0.28], [9.48, 3.92, 0.21], [8.32, 8.06, 4.55], [1.02, 6.55, 9.45], [6.57, 5.64, 2.16], [1.3, 3.29, 4.1], [9.18, 1.68, 5.21], [9.77, 9.5, 10.23], [4.31, 3.29, 1.6], [8.15, 6.93, 9.29], [4.29, 7.62, 0.32], [4.52, 10.74, 1.65], [3.08, 0.68, 6.08], [6.48, 3.8, 10.11], [10.62, 10.1, 2.77], [9.15, 4.83, 3.97], [6.09, 3.01, 4.64], [3.54, 5.72, 6.1], [7.57, 1.11, 1.79], [10.95, 1.08, 8.38], [2.33, 9.08, 7.7], [7.19, 8.98, 1.15], [9.06, 3.92, 7.92]], "O": [[7.19, 8.56, 8.32], [7.33, 6.23, 4.16], [3.15, 6.96, 4.39], [0.99, 10.67, 7.13], [2.75, 6.14, 10.94], [1.04, 7.85, 6.53], [7.74, 2.61, 0.33], [8.12, 10.61, 0.1], [10.28, 3.11, 4.01], [9.96, 6.51, 4.93], [8.51, 7.77, 0.13], [2.61, 3.81, 2.67], [6.59, 10.34, 2.56], [10.16, 7.73, 9.0], [8.21, 4.97, 9.88], [0.44, 5.88, 2.65], [9.2, 10.66, 8.48], [10.32, 2.54, 6.85], [9.47, 8.86, 6.25], [6.14, 0.66, 9.04], [1.49, 2.46, 8.79], [1.33, 0.23, 1.91], [5.1, 1.42, 5.64], [7.69, 0.55, 6.34], [5.13, 6.62, 9.53], [9.64, 0.8, 1.97], [0.24, 0.19, 10.36], [5.08, 4.21, 6.13], [5.52, 4.14, 3.1], [7.43, 1.6, 3.85], [6.89, 9.12, 5.57], [4.62, 3.43, 9.08], [5.17, 6.91, 6.64], [8.66, 5.2, 1.91], [0.92, 8.94, 4.08], [5.32, 9.52, 10.99], [3.21, 9.66, 5.91], [4.19, 10.75, 3.72], [10.91, 5.63, 10.98], [7.24, 2.97, 8.29], [10.86, 5.19, 8.02], [5.35, 4.82, 0.5], [9.68, 2.49, 9.5], [2.94, 3.48, 10.93], [2.66, 5.42, 8.2], [3.35, 0.4, 10.63], [1.61, 4.96, 5.49], [2.07, 2.37, 5.75], [1.89, 8.49, 9.64], [8.27, 5.96, 7.36], [5.4, 1.59, 1.41], [0.16, 3.08, 1.06], [3.73, 1.01, 8.11], [10.34, 10.99, 4.7], [3.19, 8.96, 1.65], [11.0, 8.84, 0.9], [7.93, 3.83, 5.49], [9.02, 8.54, 2.7], [5.83, 7.46, 1.72], [4.3, 9.24, 8.41]]}}, "density": {"method": "The volume that VASP's r²SCAN+rVV10 gave after the learned potential's quench.", "known_error": "It was 4% from the measured density (root mean square) in 45 oxide glasses and dense films.", "g_per_cm3": 6.54}, "thermal_conductivity": {"method": "Calculated by the harmonic theory of Allen and Feldman, in r²SCAN+rVV10 without spin, by our plane-wave PAW DFT code. That relaxed the cell's atoms again at its volume, to 0.003 eV/Å, and found its force constants by perturbation theory, at 500 eV and Γ. They were interpolated to 4×4×4 wavevectors, with the long-ranged forces of the Born charges. A mode's diffusivity sums its couplings to the others by the heat flux, and we gave that sum's delta function a Gaussian's standard deviation of 1 meV, which is four spacings of the lower half of the modes. The modes have Bose–Einstein statistics, and the structure is frozen at every temperature. Anharmonicity, the long free paths of sound waves, any electrons' heat and a film's interfaces are left out.", "known_error": "It usually reads low, and it failed its check on films. For about 55 bulk oxide glasses at room temperature, it gave a median 0.8 of the measured value, and 0.65 to 1.1 for eight in ten. About a quarter of those were measured as diffusivities, which we multiplied by our own heat capacities. For 19 oxide and nitride films the median was 0.8 too, but that range was 0.5 to 1.6, and it predicted the changes between one laboratory's films no better than assuming none. In–Zn and In–Ga–Zn oxides read 0.45 to 0.75, and no oxide of Hf or Zr could be checked. Other temperatures are nearly unchecked, and the cold values can be much lower still, as Si₃N₄'s was at 100 K.", "at_300_k_w_per_m_k": 0.783, "along_x_y_and_z_at_300_k_w_per_m_k": [0.745, 0.833, 0.772], "by_temperature_w_per_m_k": {"100 K": 0.443, "150 K": 0.58, "200 K": 0.675, "250 K": 0.739, "300 K": 0.783, "400 K": 0.835, "500 K": 0.863, "600 K": 0.88}}, "dielectric_response": {"method": "Perturbation theory in r²SCAN+rVV10 by our DFT code, on a shifted 2×2×2 mesh, with the ions' part from the harmonic modes at Γ. One soft mode can dominate that part in a cell.", "known_error": "These weren't themselves checked against measurements. In 356 oxide cells both constants were a median 2% above those of a method in VASP, whose static constant erred by about 25% against measured oxides. That one was 1.6 to 1.8 times too high for five of nine films with much La or Zr, and only 0.4 to 0.6 of the four highest measured constants, those of Nb₂O₅, SrTa₂O₆, LaLuO₃ and a bismuth borate.", "electronic_dielectric_constant": 4.29, "static_dielectric_constant": 13.3, "mean_born_charges_e": {"Ga": 3.0, "In": 3.22, "O": -2.12}}, "notes_on_the_results": {"remarks": ["1 of the 6 melts showed Bragg peaks at first, and ended amorphous only when cooled again, faster."]}, "run_times": ["r²SCAN+rVV10 relaxation, perturbation theory with a field and Allen–Feldman sums in our DFT code (100 atoms): 670 s on 16 vCPUs (AMD EPYC)."]}